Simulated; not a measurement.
{"formula": "Ba2Ca2BiAsO", "space_group": "I4mm", "property": "large polarons", "method": {"name": "r²SCAN+rVV10, by Fröhlich's model and Feynman's solution of it, from the band masses, the Born charges and the vibrations at Γ, with the response to a field in r²SCAN", "program": "dft", "known_error": "In our tests on six simple semiconductors and halides, the electrons' coupling lay within 20% of the value that follows from measurements in five (listed by Devreese, arXiv:cond-mat/0004497) and was half of it in CuCl (whose measured phonon we took from memory), and holes, edges of d or f bands and compounds of Pb, Bi or Po weren't tested."}, "notes": ["Spin–orbit coupling is left out. Where an edge is made of the levels of Bi or As, other than s levels, it can change that carrier's mass severalfold, and the other values change with the mass.", "Masses are in electron masses, at the polar phonons' energy from each band edge, and α is the Fröhlich coupling. The model leaves out short-range forces, which can trap a carrier whatever its α.", "Here k is in the reciprocal vectors of the cell that is given.", "The remaining notes are on the crystal's structure and ground state.", "The ground state's two gaps alone don't show whether spin–orbit coupling has inverted the bands.", "Without spin–orbit coupling, the gap in r²SCAN+rVV10 of a compound of Pb, Bi or Po can be far wider than the real one, as it is in PbTe and Bi₂Te₃.", "With spin–orbit coupling a gap in r²SCAN+rVV10 is usually too narrow, unless the bands are inverted, so it needn't be nearer the real one than the gap without."], "caution": "Some of these results are doubtful; see the notes after them.", "structure": {"cell": {"a": 4.805, "c": 17.483}, "sites": [["Ba", "2a", 0, 0, 0], ["Ba", "2a", 0, 0, 0.3368], ["Ca", "4b", 0, 0.5, 0.1577], ["Bi", "2a", 0, 0, 0.7905], ["As", "2a", 0, 0, 0.5391], ["O", "2a", 0, 0, 0.1545]], "relaxed_in": "r²SCAN+rVV10", "starting_structure": "a calculated one from the Open Quantum Materials Database"}, "values": {"electron_frohlich_coupling": 0.882, "electron_polaron_binding_meV": 21, "electron_polaron_mass_m_e": 0.23, "hole_frohlich_coupling": 1.1, "hole_polaron_binding_meV": 27, "hole_polaron_mass_m_e": 0.38, "mean_longitudinal_polar_phonon_meV": 24}, "ground_state": {"method": "r²SCAN+rVV10", "program": "dft", "energy_above_hull_meV_per_atom": 13, "magnetic_order": "none"}, "notes_on_the_results": {"notes": ["ε∞ is 8.24 and ε₀ is 20.6, and 1/ε∞ − 1/ε₀, as a mean over directions, is 0.0732. The longitudinal polar modes that screen most lie between 12 and 42 meV. One mean stands for them only roughly.", "Electrons, at the zone-boundary point k = (0, 0, 1): the conductivity mass is 0.19, and α uses ⟨√m⟩² = 0.23. Summed over the polar modes, α is 0.88, and with a mean phonon of 24 meV the length √(ħ/2mω) is 26.5 Å. The polaron is bound by 21.4 meV, and its mass is 0.23. With the band's anisotropy, the coupling is taken to add to the polaron's mass as α = 1.04 would in a round band. By direction and band, the masses run from about 0.13 to 1.0 or more, so one mass stands for them only roughly.", "Holes, at the zone-boundary point k = (0, 0, 1): the conductivity mass is 0.30, and α uses ⟨√m⟩² = 0.35, over 2 bands. Summed over the polar modes, α is 1.10, and with a mean phonon of 24 meV the length √(ħ/2mω) is 21.3 Å. The polaron is bound by 26.7 meV, and its mass is 0.38. With the band's anisotropy, the coupling is taken to add to the polaron's mass as α = 1.40 would in a round band. By direction and band, the masses run from about 0.10 to 2.7 or more, so one mass stands for them only roughly.", "With so narrow a calculated gap, ε∞ and a light band's mass can be far off, and the polarons' values with them.", "Spin–orbit coupling more than halves the gap in r²SCAN+rVV10, so these values, which leave it out, may be far off."]}, "run_times": {"this_property": ["r²SCAN+rVV10 finite-difference Γ-point phonons with their ground state (7 atoms, 243 k-points): 89 s on 16 vCPUs (AMD EPYC).", "r²SCAN DFPT permittivity and Born charges with their ground state (7 atoms, 243 k-points, further k-points of its own for the field's response): 57 s on 16 vCPUs (AMD EPYC).", "r²SCAN+rVV10 single point with band energies (7 atoms, 147 k-points, bands at 49 k-points): 18 s on 4 vCPUs (AMD EPYC).", "Together these used 40 vCPU-minutes."]}}